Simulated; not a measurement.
{"formula": "HfRh", "space_group": "Pm-3m", "property": "relaxed structure and ground state", "method": {"name": "vdW-DF2", "program": "VASP 6.6.1", "in_general": "The crystal is relaxed with density functional theory in VASP, a plane-wave PAW code, using vdW-DF2, a nonlocal van der Waals functional, with spin. DFT starts from a learned potential's guess (PET-MAD or PET-OMat) where that lies near the starting structure, and from the starting structure too where the guess goes far. A few collinear magnetic orders are tried wherever a moment survives, and the relaxation keeps the starting symmetry unless such an order lowers it. All this is at 0 K, for perfectly ordered crystals, without zero-point energy, spin–orbit coupling or a Hubbard U. VASP gives the energies, forces and stresses, and our own optimiser moves the atoms and the cell, with the stress corrected for the finite cutoff."}, "structure": {"cell": {"a": 3.339}, "sites": [["Hf", "1a", 0, 0, 0], ["Rh", "1b", 0.5, 0.5, 0.5]], "relaxed_in": "vdW-DF2", "starting_structure": "a measured one from the Crystallography Open Database", "before_relaxation": {"space_group": "Pm-3m", "cell": {"a": 3.227}, "sites": [["Hf", "1a", 0, 0, 0], ["Rh", "1b", 0.5, 0.5, 0.5]]}}, "values": {"volume_Å3_per_atom": 18.62, "density_g_per_cm3": 12.55, "formation_energy_eV_per_atom": -0.848, "band_gap_eV": 0.0, "magnetic_order": "none"}, "measured": ["Measured at an unlisted temperature: a = 3.227 Å (Zeitschrift für Metallkunde 55, 704, 1964; COD 1522742). The relaxed volume is 10.8% larger."], "notes_on_the_results": {"notes": ["Relaxed HfRh: space group Pm-3m, 2 atoms in the primitive cell, 18.62 Å³ per atom, 12.55 g/cm³", "Neighbours: Hf has 8 Rh at 2.89 Å and 6 Hf at 3.34 Å. Rh has 8 Hf at 2.89 Å and 6 Rh at 3.34 Å.", "Formation energy: −0.848 eV per atom, from hcp Hf (space group P6_3/mmc) and fcc Rh (space group Fm-3m).", "Magnetism: no moments. No lower state came from starting with parallel or opposed spins.", "Band gap (vdW-DF2): none, so it is a metal. The density of states at the Fermi level, averaged over about 0.1 eV, is 0.99 per eV per atom."]}, "run_times": {"this_calculation": ["VASP, vdW-DF2 single point, 8 runs (light settings): from 12 s (2 atoms, 11×11×11 k-mesh) to 86 s (4 atoms, 512 k-points, spin-polarised) on 16 vCPUs, summing to 4.6 min.", "The learned potential PET-OMat, finite-difference Hessian to precondition DFT's relaxation, 2 runs (2 atoms): 7 to 8 s each on 4 vCPUs (AMD EPYC).", "VASP, vdW-DF2 relaxation, 2 runs (2 atoms): 26 s (2,916 k-points, 3 steps) and 65 s (1,372 k-points, 2 steps) on 16 vCPUs (AMD EPYC).", "VASP, vdW-DF2 single point with band energies (2 atoms, 1,372 k-points, bands at 118 k-points): 23 s on 16 vCPUs (Intel Xeon).", "Together these used 1.8 vCPU-hours."]}}